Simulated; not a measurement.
{"material": "amorphous La₅₂Al₄₈ oxynitride with 18% N", "family": "amorphous high-κ oxides", "design": {"base": "Al", "second": "La", "second_percent": 52, "third": null, "third_percent": 0, "fourth": null, "fourth_percent": 0, "nitrogen": 18}, "nominal_atomic_percent": {"Al": 20.2, "La": 21.88, "N": 10.42, "O": 47.49}, "method": "One cell of this glass, which learned potentials quenched from the melt and DFT then relaxed. One cell's values scatter about the glass's. Springs kept the hot anions from pairing. So fast a quench leaves more disorder than a real glass has, and the composition may really crystallise or unmix. VASP then calculated the cells in r²SCAN+rVV10 at one k-point, without spin. A learned potential proposes how the ions follow a strain or a field, and directions in which it slides are pinned. That can leave one cell's modulus a fifth too high. The moduli are Voigt's averages, an upper bound. Neighbours are counted within 1.32 times the cation's usual distance to its three nearest anions, and their means are over the cations. The mean bond length averages each kind of bond's median. The formation energy is from the elements' crystals and molecules, with no correction. The electrons' responses are plain r²SCAN's. The spectrum is of independent electrons on a finer mesh, with the empty bands raised by HSE06's shift. Tauc's line is fitted where α is 30,000 to 200,000 per cm, and no gap is given where it ends well below the cells' lowest transitions. The index is at 633 nm, from ε∞ in a finite field, with that spectrum's dispersion.", "check_against_measurements": {"summary": "Against measurements on dense films and bulk glasses of oxides and oxynitrides, this method's mean error, and its root-mean-square error in a change, were: density 1% low and 5% (45 cases); Young's modulus 18% low and 21% (29 cases); index 1% high and 3% (34 cases); dielectric constant κ 3% low and 37% (76 cases); Tauc gap 13% low and 23% (31 cases, and 1 with no value). Over amorphous materials of all sorts, they were 1% high and 2% for 50 bond lengths, and 1% high and 13% for 53 coordination numbers. No formation energy or thermal conductivity was compared.", "properties": {"density": {"bar": "met", "least_change_taken_as_resolved": "12%"}, "Young's modulus": {"bar": "missed, with an error in a change of 21% (23% among films), against a bar of 11% and 64% for predicting no change", "least_change_taken_as_resolved": "26%"}, "refractive index": {"bar": "missed, with an error in a change of 4.1% among films, against a bar of 3.5% and 19% for predicting no change", "least_change_taken_as_resolved": "7%"}, "dielectric constant κ": {"bar": "missed, with an error in a change of 37% (45% among films), against a bar of 15% and 90% for predicting no change", "least_change_taken_as_resolved": "57%"}, "Tauc gap": {"bar": "missed, with an error in a change of 23%, against a bar of 9% and 39% for predicting no change", "least_change_taken_as_resolved": "26%"}, "mean bond length": {"bar": "missed, with an error in a change of 2.7% among films, against a bar of 2% and 22% for predicting no change", "least_change_taken_as_resolved": "4%"}, "mean coordination number": {"bar": "missed, with an error in a change of 13% (15% among films), against a bar of 10% and 69% for predicting no change", "least_change_taken_as_resolved": "17%"}}}, "known_limit": "In the comparison with measurements, five of nine films with much La or Zr had a calculated κ of 1.6 to 1.8 times the measured one, though two of LaLuO₃ had a third too little. So a rise in κ that comes from adding either may not be real.", "atoms_in_the_cell": {"Al": 20, "La": 22, "N": 10, "O": 48}, "density_g_per_cm3": 5.047, "youngs_modulus_gpa": 81.165, "mean_coordination": 5.357, "mean_bond_length_angstrom": 2.253, "formation_energy_ev_per_atom": -3.137, "static_dielectric_constant": 18.205, "refractive_index": 1.995, "tauc_gap_ev": 4.166, "bulk_modulus_gpa": 71.179, "shear_modulus_gpa": 30.98, "electronic_dielectric_constant": 3.849, "hse06_gap_between_levels_at_gamma_ev": 3.884, "failures": [], "structure_from_the_learned_potential": {"cubic_cell_side_angstrom": 11.359, "positions_angstrom": {"Al": [[2.391, 0.462, 8.209], [7.678, 5.141, 6.557], [1.352, 2.454, 9.303], [7.566, 9.535, 9.781], [11.234, 2.684, 0.482], [4.219, 0.832, 5.55], [1.603, 10.396, 5.791], [1.252, 5.444, 8.422], [7.704, 3.206, 2.833], [5.557, 9.131, 2.615], [4.353, 2.216, 9.684], [3.056, 8.438, 1.215], [5.493, 7.78, 11.215], [8.896, 1.038, 10.439], [11.307, 7.697, 6.727], [7.552, 6.586, 9.529], [3.029, 10.819, 2.921], [0.794, 3.984, 3.019], [5.389, 3.882, 5.354], [10.051, 8.023, 8.965]], "La": [[4.822, 10.098, 8.074], [9.685, 5.976, 0.694], [0.485, 8.16, 2.856], [6.084, 6.02, 3.211], [6.959, 1.617, 7.855], [2.188, 3.401, 6.244], [8.726, 9.569, 1.558], [7.136, 8.294, 6.242], [0.977, 11.038, 11.263], [7.272, 0.509, 4.172], [10.073, 2.315, 5.829], [3.216, 7.308, 5.497], [4.64, 5.549, 8.213], [11.151, 0.487, 3.175], [5.79, 0.147, 0.347], [4.336, 2.64, 2.682], [2.727, 5.398, 0.802], [9.85, 5.58, 4.231], [9.607, 3.831, 9.088], [10.315, 10.811, 7.633], [6.446, 3.928, 11.343], [1.829, 8.258, 9.369]], "N": [[1.329, 8.899, 6.83], [6.274, 3.706, 3.81], [4.099, 2.64, 5.372], [2.96, 2.213, 8.546], [4.052, 9.793, 1.811], [8.025, 10.895, 10.88], [8.577, 7.973, 10.064], [11.27, 6.716, 8.43], [2.474, 5.613, 7.017], [2.98, 11.316, 6.562]], "O": [[8.509, 0.782, 6.203], [5.353, 3.629, 9.295], [2.349, 5.734, 9.788], [10.676, 4.154, 11.106], [7.298, 6.333, 7.805], [0.567, 3.754, 8.374], [0.704, 0.841, 8.715], [1.919, 0.445, 1.981], [10.323, 1.235, 0.087], [9.688, 8.468, 7.189], [8.277, 5.202, 10.291], [7.847, 2.448, 10.257], [5.847, 9.248, 10.308], [4.784, 5.577, 5.301], [2.489, 3.98, 2.749], [0.145, 5.517, 2.367], [9.377, 1.371, 8.666], [3.781, 7.519, 11.279], [6.884, 2.017, 1.781], [7.771, 6.241, 5.17], [4.535, 2.189, 0.103], [5.697, 8.354, 4.204], [9.225, 4.342, 6.655], [6.47, 3.895, 6.773], [1.38, 2.383, 11.025], [5.942, 6.418, 10.199], [4.834, 4.899, 1.468], [11.277, 7.091, 5.065], [6.226, 7.861, 1.47], [4.237, 0.401, 3.81], [9.589, 7.48, 2.491], [8.932, 2.446, 3.868], [5.764, 0.239, 6.238], [7.299, 9.877, 8.056], [0.268, 3.794, 4.697], [4.861, 7.917, 7.153], [9.119, 10.757, 3.563], [6.694, 10.442, 2.369], [2.775, 10.504, 9.386], [11.065, 9.408, 9.5], [10.981, 10.115, 1.701], [0.192, 0.246, 5.668], [5.359, 0.757, 9.29], [11.332, 2.695, 2.197], [2.674, 7.242, 2.493], [8.226, 4.732, 2.044], [1.866, 9.976, 4.048], [1.488, 8.699, 0.441]]}}, "structure_relaxed_by_dft": {"cubic_cell_side_angstrom": 11.401, "positions_angstrom": {"Al": [[2.395, 0.472, 8.226], [7.672, 5.109, 6.609], [1.39, 2.469, 9.338], [7.605, 9.538, 9.82], [11.289, 2.679, 0.504], [4.217, 0.869, 5.57], [1.628, 10.434, 5.807], [1.262, 5.475, 8.46], [7.692, 3.252, 2.843], [5.58, 9.16, 2.635], [4.385, 2.214, 9.731], [3.083, 8.485, 1.178], [5.531, 7.802, 11.252], [8.918, 0.991, 10.505], [11.378, 7.734, 6.736], [7.597, 6.573, 9.549], [3.058, 10.853, 2.933], [0.783, 4.017, 3.005], [5.347, 3.909, 5.355], [10.115, 8.062, 8.982]], "La": [[4.863, 10.191, 8.114], [9.709, 5.997, 0.683], [0.528, 8.17, 2.862], [6.075, 6.035, 3.22], [7.005, 1.675, 7.879], [2.158, 3.435, 6.271], [8.766, 9.607, 1.627], [7.132, 8.265, 6.299], [0.962, 11.068, 11.29], [7.282, 0.571, 4.186], [10.113, 2.347, 5.794], [3.22, 7.373, 5.539], [4.653, 5.558, 8.258], [11.226, 0.467, 3.195], [5.861, 0.158, 0.364], [4.318, 2.649, 2.652], [2.746, 5.441, 0.795], [9.872, 5.647, 4.21], [9.675, 3.732, 9.176], [10.336, 10.861, 7.631], [6.478, 3.934, 11.382], [1.87, 8.298, 9.358]], "N": [[1.374, 8.924, 6.835], [6.249, 3.704, 3.824], [4.037, 2.679, 5.367], [2.996, 2.207, 8.583], [4.079, 9.826, 1.824], [8.073, 10.875, 10.96], [8.625, 7.975, 10.06], [11.353, 6.772, 8.445], [2.486, 5.637, 7.054], [2.999, 11.365, 6.584]], "O": [[8.554, 0.827, 6.217], [5.36, 3.648, 9.357], [2.361, 5.75, 9.83], [10.73, 4.17, 11.197], [7.279, 6.327, 7.83], [0.587, 3.784, 8.436], [0.711, 0.878, 8.709], [1.933, 0.425, 1.992], [10.36, 1.246, 0.085], [9.758, 8.507, 7.201], [8.336, 5.178, 10.286], [7.862, 2.405, 10.335], [5.885, 9.273, 10.342], [4.788, 5.62, 5.295], [2.473, 3.983, 2.7], [0.147, 5.552, 2.344], [9.373, 1.287, 8.745], [3.813, 7.56, 11.292], [6.909, 2.033, 1.801], [7.811, 6.2, 5.214], [4.558, 2.176, 0.11], [5.73, 8.38, 4.23], [9.164, 4.228, 6.819], [6.402, 3.914, 6.79], [1.378, 2.371, 11.06], [5.999, 6.425, 10.261], [4.853, 4.912, 1.467], [11.334, 7.137, 5.064], [6.248, 7.896, 1.482], [4.251, 0.411, 3.833], [9.631, 7.495, 2.523], [8.926, 2.54, 3.892], [5.781, 0.33, 6.265], [7.324, 9.883, 8.084], [0.26, 3.879, 4.689], [4.83, 7.97, 7.223], [9.162, 10.875, 3.567], [6.716, 10.481, 2.419], [2.779, 10.556, 9.409], [11.122, 9.464, 9.515], [11.032, 10.119, 1.729], [0.21, 0.229, 5.67], [5.418, 0.778, 9.332], [11.373, 2.69, 2.225], [2.693, 7.278, 2.452], [8.202, 4.788, 2.057], [1.904, 9.996, 4.066], [1.519, 8.754, 0.406]]}}, "run_times": ["melt and quench on the learned potential PET-MAD-S 1.6, 6 runs (100 to 102 atoms): 3,734 to 7,761 s each on 4 vCPUs (AMD EPYC, Intel Xeon).", "r²SCAN+rVV10 relaxation in VASP, 6 runs (100 to 102 atoms): 597 to 1,744 s each on 16 vCPUs (AMD EPYC, Intel Xeon).", "r²SCAN response to a field in VASP, 4 runs (100 to 102 atoms): 1,544 to 4,861 s each on 16 vCPUs (AMD EPYC, Intel Xeon).", "r²SCAN+rVV10 force constants in VASP, 4 runs (100 to 102 atoms): 833 to 1,119 s each on 16 vCPUs (AMD EPYC, Intel Xeon).", "r²SCAN+rVV10 elastic constants in VASP, 6 runs (100 to 102 atoms): 1,196 to 3,142 s each on 16 vCPUs (AMD EPYC, Intel Xeon).", "HSE06 levels in VASP, 4 runs (100 to 102 atoms): 261 to 314 s each on 16 vCPUs (AMD EPYC, Intel Xeon).", "r²SCAN optical spectrum in VASP, 4 runs (100 to 102 atoms): 803 to 1,522 s each on 16 vCPUs (AMD EPYC, Intel Xeon)."]}